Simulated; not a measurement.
{"formula": "GaSnGe2", "space_group": "I-42d", "property": "Mössbauer parameters", "of": {"nucleus": "119Sn"}, "method": {"name": "r²SCAN", "program": "dft", "known_error": "In our tests its isomer shifts missed 27 measured ones by 0.12 mm/s on average, and its splittings were typically a quarter off, and too large for tin(II)."}, "notes": ["The parameters are for atoms at rest. Velocities are for the γ ray of 23.87 keV. The splitting has the sign of eQVzz, for the excited level's tabulated quadrupole moment Q of −132 mb (Stone, IAEA, INDC(NDS)-0833, 2021).", "The isomer shift is against CaSnO₃ or SnO₂, from the density at the nucleus by a straight line that is fitted to the measured shifts of 27 sites. How well it ranks similar crystals hasn't been tested.", "Spin–orbit coupling is left out, which can move the gradients at and beside Sn. In our tests it moved some heavy elements' by next to nothing, and Bi's in Bi₂Se₃ by over half.", "The remaining notes are on the crystal's structure and ground state.", "r²SCAN puts grey tin, the reference for Sn, about 0.1 eV per atom too far below white tin, the metal (against the real difference in Mehl et al., arXiv:2010.07168). So a metal's formation energy can be about 0.1 eV too high for each Sn atom, as our fit to measured intermetallics also finds, with a wide scatter. That changes its energy above the hull only where elemental Sn is a competing phase."], "values": {"sites": {"Sn": {"isomer_shift_mm_per_s": 1.99, "quadrupole_splitting_mm_per_s": -0.06, "Vzz_1e21_V_per_m2": 0.76, "asymmetry": 0, "Vzz_axis": "along c"}}}, "structure": {"cell": {"a": 5.91, "c": 11.824}, "sites": [["Ga", "4a", 0, 0, 0], ["Sn", "4b", 0, 0, 0.5], ["Ge", "8d", 0.2239, 0.25, 0.125]], "relaxed_in": "r²SCAN", "starting_structure": "a calculated one from the Alexandria database"}, "ground_state": {"method": "r²SCAN", "program": "dft", "energy_above_hull_meV_per_atom": 91, "magnetic_order": "none"}, "notes_on_the_results": {"notes": ["By Löwdin's projections, Sn's valence shell holds 1.32 s and 2.37 p electrons, of which the p orbital along the axis of Vzz holds 0.79 electrons, and the two across it 0.79 each on average. These counts move charge from anions to cations, so they compare only between sites with like neighbours, and to about 0.03 electron. In our tests an imbalance of under 0.2 electron followed the gradient poorly. In a few test crystals an s electron was worth about +3.6 mm/s of shift, and a p electron −0.4."]}, "run_times": {"this_property": ["r²SCAN single point with electric field gradients (8 atoms, 2,025 k-points): 14 s on 16 vCPUs (AMD EPYC).", "r²SCAN single point with electric field gradients (8 atoms, 972 k-points): 48 s on 4 vCPUs (Intel Xeon).", "r²SCAN single point (8 atoms, 432 k-points): 16 s on 4 vCPUs (AMD EPYC).", "Together these used 8.0 vCPU-minutes."]}}